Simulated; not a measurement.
{"molecule": "CoH(chd)", "what": "How (1,3-cyclohexadiene)hydridocobalt ionises, takes up an electron and breaks into ions, in the gas", "formula": "C6H9Co", "ligands": {"chd": "1,3-cyclohexadiene"}, "about": "Each species is calculated as one molecule in vacuum, in its lowest form found. Molecules are chosen to fill series, and some have never been made.", "series": ["The ions of MH(chd), in the gas", "The ions of Co(chd)X, in the gas", "The ions of CoHL (L neutral), in the gas", "Ions by the loss of H from MH(chd), in the gas", "Ions by the loss of X from Co(chd)X, in the gas", "Ions by the loss of H from CoHL (L neutral), in the gas", "Ions by the loss of chd from MH(chd), in the gas", "Ions by the loss of chd from Co(chd)X, in the gas", "Ions by the loss of L from CoHL (L neutral), in the gas"], "method": {"program": "PySCF 2.15.1, with density fitting. Our own code converges most of its orbitals, by direct minimisation, moves the atoms, and does some of its sums in a faster order.", "structures": "Relaxed in ωB97X-D3(BJ) and def2-TZVP (def2-SVP on C and H past 12 atoms), with core potentials beyond Kr, and with diffuse s and p functions for an anion. Differences of its forces gave the harmonic vibrations. Hirshfeld's charges and spins rest on spherical, spin-restricted Hartree–Fock atoms in their ground configurations, with fractional fillings.", "search": "A neutral's shapes, conformers and spins were searched with the learned potential OrbMol-v2, and then with DFT. Each ion was relaxed in its likely spins, first in def2-SVP, from the neutral's structure, from forms that the potential proposed and, with up to 8 atoms, from stretched and bent ones. It's the lowest form that any start reached, even if its bonds changed. Other isomers weren't searched for, and may lie lower.", "energies": "Differences of single points on those structures, with all electrons and scalar relativity (X2C), in x2c-TZVPPall with diffuse s, p and d functions (on H, x2c-TZVPall with a diffuse s). Each electronic state is the lowest found in ωB97X-D3(BJ), and the other methods start from it. Open shells are unrestricted, and so is a singlet where that was found to lower it. The main method is ωB97M-V, whose VV10 term is added after convergence, and B2GP-PLYP is a double hybrid. Each species has the spin that is lowest in ωB97M-V, unless all three other functionals put another lower. PBE0, and r²SCAN more so, tend to spread a hole or an extra electron too widely, which makes such ions too stable. An anion counts only if it holds its electron, in ωB97M-V and at its own structure, since the energy of one that doesn't depends on the basis.", "CCSD(T)": "On BHandHLYP's determinant of the same state, in x2c-QZVPPall with diffuse s to f functions (on H, x2c-TZVPPall with diffuse s and p). The empty orbitals are cut to the natural ones with fillings over about 10⁻⁴, and MP2 adds the rest. The valence is correlated, with the outer core of groups 1 to 12 and the filled d shell of groups 13 and 14. It isn't extrapolated to a complete basis.", "shared_terms": "Every method's value includes the same spin–orbit shift, from two-component X2C with Boettger's screening, in a split-valence basis, with 30% exact and 70% non-collinear Slater exchange, whose spin part is scaled where a transition metal's spin would otherwise change. In tests that scaling itself lowered a state by up to 0.14 eV (2% of an ionisation energy), and which states had it isn't recorded. The shift can also miss much of a degenerate level's lowering, which matters most in small radicals of heavy metals. Adiabatic values and thresholds are for 0 K, with the same unscaled zero-point energies. Vertical ones have none. An affinity is positive where the anion lies below the neutral.", "neutrals_whose_search_was_refined_in_PBE0-D3(BJ)_in_dft": ["CoH(chd)", "Co(chd)", "chd"]}, "checks_against_measurements": ["On 24 measured vertical ionisation energies of transition metals' compounds (d⁰ and d¹⁰ halides and oxides, metallocenes and two carbonyls), ωB97M-V is off by a mean of 0.22 eV (2.3%), which passes the limit of 5% that was set beforehand, as do its trends. It had no case like this one, so this counts as unchecked.", "On 23 measured adiabatic ionisation energies of transition metals' compounds (small oxides, carbonyls, Cp compounds and three monofluorides), ωB97M-V is off by a mean of 0.22 eV (2.9%), which passes the limit of 5% that was set beforehand, as do its trends. It had no case like this one, so this counts as unchecked.", "On 36 measured adiabatic electron affinities of transition metals' compounds (mostly oxides and carbonyls, with only two halides), ωB97M-V is off by a mean of 0.20 eV (9.8%), which passes the limit of 12% that was set beforehand, as do its trends. It had no case like this one, so this counts as unchecked.", "On 14 measured vertical detachment energies (two thirds of them of metal halides' closed-shell anions), ωB97M-V is off by a mean of 0.13 eV (2.7%), but that is too few to judge. It gave no value for 1 more. Its mean signed error is -2.0%, and its largest is 0.22 eV. Its differences between related molecules are 17% off, and 5 of the 5 that are clearly not zero have the right sign. The other methods' mean errors are PBE0-D3(BJ) 11.1% on 14, r²SCAN-D4 15.0% on 14, B2GP-PLYP-D3(BJ) 5.4% on 14, CCSD(T) 1.2% on 14.", "On 16 measured thresholds of dissociative ionisation (of halomethanes, three hydrides and three carbonyls), ωB97M-V is off by a mean of 0.25 eV (2.1%), which passes the limit of 3% that was set beforehand, as do its trends. It had no case like this one, so this counts as unchecked.", "Vertical affinities and the other thresholds have no check of their own."], "check_of_the_search": "120 of these molecules, of up to 25 atoms, were drawn at random and calculated again from other starts, with twice the search. Of 63 main-group ones, 59 kept their ionisation energies and adiabatic affinity within 0.05 eV (about 0.5% of an ionisation energy), and in 1 a value changed by over 0.2 eV or only one search found the ion. Of 57 with a transition metal, 54 kept their ionisation energies and adiabatic affinity within 0.05 eV (about 0.5% of an ionisation energy), and in none a value changed by over 0.2 eV or only one search found the ion.", "check_in_a_second_code": "Psi4 1.11 repeated ωB97M-V's single points for 56 small molecules drawn at random, from its own first guess and with no search for the electronic state. Of 99 adiabatic ionisation energies and affinities, 88 agree within 0.02 eV (about 0.2% of an ionisation energy, or 1% of an affinity), and 9 differ by over 0.1 eV. In 8 of those Psi4's total energies are the higher, as they would be if it stopped in a higher state. The median difference is 0.3 meV. ", "doubts": ["Some of these results are doubtful; see the notes after them."], "ionisation": {"vertical_ionisation_energy": {"eV": {"ωB97M-V": 7.52, "PBE0-D3(BJ)": 7.49, "r²SCAN-D4": 7.6, "B2GP-PLYP-D3(BJ)": 7.35, "CCSD(T)": 7.57}, "agreement": "They agree on its sign, and span 0.25 eV (3% of ωB97M-V's).", "of_which_eV": {"spin–orbit": 0.0}}, "adiabatic_ionisation_energy": {"the_ion_is": "rearranged", "eV": {"ωB97M-V": 6.7, "PBE0-D3(BJ)": 6.7, "r²SCAN-D4": 6.88, "B2GP-PLYP-D3(BJ)": 6.37, "CCSD(T)": 6.75}, "agreement": "They agree on its sign, and span 0.51 eV (8% of ωB97M-V's).", "of_which_eV": {"zero-point": 0.14, "spin–orbit": 0.0}}, "the_ion's_relaxation_from_the_neutral's_structure_in_ωB97M-V_eV": -0.96, "the_orbital_that_is_emptied_in_ωB97M-V": {"percent_on": {"Co 3d": 41, "C 2p": 35, "Co 4s": 13, "H 1s": 9}, "rms_radius_Å": 1.7, "without_that_electron_it_is_a": "quartet"}, "notes": ["CoH(chd)⁺ has 1 new C–H contact at a bonding distance (1.14 Å).", "A spectrum is unlikely to show the adiabatic value, since that form is so unlike the neutral, and a barrier may lie between them.", "In the search's def2-SVP, the lowest form with the neutral's bonds is a quartet 0.5 eV higher, which may not be a minimum."]}, "attachment": {"vertical_electron_affinity": {"eV": {"ωB97M-V": 0.24, "PBE0-D3(BJ)": 0.19, "r²SCAN-D4": 0.41, "B2GP-PLYP-D3(BJ)": -0.27, "CCSD(T)": 0.44}, "agreement": "They disagree on its sign, and span 0.71 eV (296% of ωB97M-V's).", "of_which_eV": {"spin–orbit": 0.0}}, "adiabatic_electron_affinity": {"eV": {"ωB97M-V": 0.59, "PBE0-D3(BJ)": 0.58, "r²SCAN-D4": 0.54, "B2GP-PLYP-D3(BJ)": 0.66, "CCSD(T)": 0.63}, "agreement": "They agree on its sign, and span 0.12 eV (20% of ωB97M-V's).", "of_which_eV": {"zero-point": 0.13, "spin–orbit": 0.0}}, "anion's_vertical_detachment_energy": {"eV": {"ωB97M-V": 1.16, "PBE0-D3(BJ)": 1.15, "r²SCAN-D4": 1.11, "B2GP-PLYP-D3(BJ)": 1.27, "CCSD(T)": 1.18}, "agreement": "They agree on its sign, and span 0.16 eV (14% of ωB97M-V's).", "of_which_eV": {"spin–orbit": 0.0}}, "the_ion's_relaxation_from_the_neutral's_structure_in_ωB97M-V_eV": -0.22, "the_extra_electron's_orbital_in_the_relaxed_anion_in_ωB97M-V": {"percent_on": {"C 2p": 72, "H 1s": 9, "Co 3d": 7, "beyond the free atoms' filled and partly filled shells": 9}, "rms_radius_Å": 2.1, "without_that_electron_it_is_a": "triplet"}}, "breaking": {"a_threshold_is": "The least energy that an electron has to bring, for two parts at rest in their lowest forms. An ion can appear later than that, since no barrier or rate of breaking is calculated, and attachment happens only at the molecule's resonances, which aren't calculated either. A negative threshold means that the step gives out energy. To break a bond into neutrals or an ion pair, an electron usually has to excite the molecule first, which can take several eV more than the energy given. Only the breaks that are listed were calculated, and another, such as one within a ligand or the loss of H2 or HX, may need less.", "breaks": [{"parts": [{"species": "Co(chd)", "name": "(1,3-cyclohexadiene)cobalt", "spins": {"Co(chd)": "quartet", "Co(chd)⁺": "triplet", "Co(chd)⁻": "quintet"}, "in_ωB97M-V_eV": {"adiabatic ionisation energy": 5.52, "adiabatic electron affinity": 0.49}}, {"species": "H", "name": "hydrogen atom", "spins": {"H": "doublet", "H⁺": "singlet", "H⁻": "singlet"}, "in_ωB97M-V_eV": {"adiabatic ionisation energy": 13.45, "adiabatic electron affinity": 0.76}}], "thresholds": [{"bond dissociation energy at 0 K": "CoH(chd) → Co(chd) + H", "eV": {"ωB97M-V": 3.26, "PBE0-D3(BJ)": 3.01, "r²SCAN-D4": 3.12, "B2GP-PLYP-D3(BJ)": 3.1, "CCSD(T)": 3.14}, "agreement": "They agree on its sign, and span 0.25 eV (8% of ωB97M-V's).", "of_which_eV": {"zero-point": -0.18, "spin–orbit": 0.0}}, {"dissociative ionisation": "e⁻ + CoH(chd) → Co(chd)⁺ + H + 2 e⁻", "eV": {"ωB97M-V": 8.78, "PBE0-D3(BJ)": 8.82, "r²SCAN-D4": 9.15, "B2GP-PLYP-D3(BJ)": 8.25, "CCSD(T)": 8.93}, "agreement": "They agree on its sign, and span 0.90 eV (10% of ωB97M-V's).", "of_which_eV": {"zero-point": -0.17, "spin–orbit": 0.0}, "dissociation_energy_of_CoH(chd)⁺_into_these_in_ωB97M-V_eV": 2.08}, {"dissociative ionisation": "e⁻ + CoH(chd) → Co(chd) + H⁺ + 2 e⁻", "eV": {"ωB97M-V": 16.71, "PBE0-D3(BJ)": 16.65, "r²SCAN-D4": 16.73, "B2GP-PLYP-D3(BJ)": 16.67, "CCSD(T)": 16.74}, "agreement": "They agree on its sign, and span 0.09 eV (1% of ωB97M-V's).", "of_which_eV": {"zero-point": -0.18, "spin–orbit": 0.0}, "dissociation_energy_of_CoH(chd)⁺_into_these_in_ωB97M-V_eV": 10.01}, {"dissociative attachment": "e⁻ + CoH(chd) → Co(chd)⁻ + H", "eV": {"ωB97M-V": 2.76, "PBE0-D3(BJ)": 2.5, "r²SCAN-D4": 2.61, "B2GP-PLYP-D3(BJ)": 2.44, "CCSD(T)": 2.57}, "agreement": "They agree on its sign, and span 0.32 eV (12% of ωB97M-V's).", "of_which_eV": {"zero-point": -0.24, "spin–orbit": 0.0}, "dissociation_energy_of_CoH(chd)⁻_into_these_in_ωB97M-V_eV": 3.35}, {"dissociative attachment": "e⁻ + CoH(chd) → Co(chd) + H⁻", "eV": {"ωB97M-V": 2.49, "PBE0-D3(BJ)": 2.43, "r²SCAN-D4": 2.44, "B2GP-PLYP-D3(BJ)": 2.59, "CCSD(T)": 2.42}, "agreement": "They agree on its sign, and span 0.17 eV (7% of ωB97M-V's).", "of_which_eV": {"zero-point": -0.18, "spin–orbit": 0.0}, "dissociation_energy_of_CoH(chd)⁻_into_these_in_ωB97M-V_eV": 3.08}, {"ion pair": "e⁻ + CoH(chd) → Co(chd)⁺ + H⁻ + e⁻", "eV": {"ωB97M-V": 8.02, "PBE0-D3(BJ)": 8.24, "r²SCAN-D4": 8.47, "B2GP-PLYP-D3(BJ)": 7.74, "CCSD(T)": 8.21}, "agreement": "They agree on its sign, and span 0.73 eV (9% of ωB97M-V's).", "of_which_eV": {"zero-point": -0.17, "spin–orbit": 0.0}}]}, {"parts": [{"species": "CoH", "name": "cobalt monohydride", "spins": {"CoH": "triplet", "CoH⁺": "quartet", "CoH⁻": "quartet"}, "in_ωB97M-V_eV": {"adiabatic ionisation energy": 8.07, "adiabatic electron affinity": 0.5}}, {"species": "chd", "name": "1,3-cyclohexadiene", "spins": {"chd": "singlet", "chd⁺": "doublet"}, "in_ωB97M-V_eV": {"adiabatic ionisation energy": 7.93}, "notes": ["No form of chd⁻ was found that holds its electron and lies less than 1 eV above chd, in ωB97X-D3(BJ) and without zero-point energy."]}], "thresholds": [{"bond dissociation energy at 0 K": "CoH(chd) → CoH + chd", "eV": {"ωB97M-V": 1.51, "PBE0-D3(BJ)": 1.72, "r²SCAN-D4": 2.08, "B2GP-PLYP-D3(BJ)": 1.83, "CCSD(T)": 1.99}, "agreement": "They agree on its sign, and span 0.57 eV (38% of ωB97M-V's).", "of_which_eV": {"zero-point": -0.08, "spin–orbit": -0.01}}, {"dissociative ionisation": "e⁻ + CoH(chd) → CoH⁺ + chd + 2 e⁻", "eV": {"ωB97M-V": 9.58, "PBE0-D3(BJ)": 9.68, "r²SCAN-D4": 10.26, "B2GP-PLYP-D3(BJ)": 9.33, "CCSD(T)": 9.9}, "agreement": "They agree on its sign, and span 0.93 eV (10% of ωB97M-V's).", "of_which_eV": {"zero-point": -0.07, "spin–orbit": -0.01}, "dissociation_energy_of_CoH(chd)⁺_into_these_in_ωB97M-V_eV": 2.88}, {"dissociative ionisation": "e⁻ + CoH(chd) → CoH + chd⁺ + 2 e⁻", "eV": {"ωB97M-V": 9.43, "PBE0-D3(BJ)": 9.52, "r²SCAN-D4": 9.79, "B2GP-PLYP-D3(BJ)": 9.83, "CCSD(T)": 10.23}, "agreement": "They agree on its sign, and span 0.80 eV (8% of ωB97M-V's).", "of_which_eV": {"zero-point": -0.12, "spin–orbit": -0.01}, "dissociation_energy_of_CoH(chd)⁺_into_these_in_ωB97M-V_eV": 2.74}, {"dissociative attachment": "e⁻ + CoH(chd) → CoH⁻ + chd", "eV": {"ωB97M-V": 1.01, "PBE0-D3(BJ)": 1.08, "r²SCAN-D4": 1.32, "B2GP-PLYP-D3(BJ)": 1.13, "CCSD(T)": 1.35}, "agreement": "They agree on its sign, and span 0.34 eV (34% of ωB97M-V's).", "of_which_eV": {"zero-point": -0.1, "spin–orbit": -0.01}, "dissociation_energy_of_CoH(chd)⁻_into_these_in_ωB97M-V_eV": 1.6}, {"ion pair": "e⁻ + CoH(chd) → CoH⁻ + chd⁺ + e⁻", "eV": {"ωB97M-V": 8.93, "PBE0-D3(BJ)": 8.88, "r²SCAN-D4": 9.04, "B2GP-PLYP-D3(BJ)": 9.13, "CCSD(T)": 9.59}, "agreement": "They agree on its sign, and span 0.71 eV (8% of ωB97M-V's).", "of_which_eV": {"zero-point": -0.13, "spin–orbit": -0.01}}]}], "notes": ["In ωB97M-V the lowest dissociative ionisation here is e⁻ + CoH(chd) → Co(chd)⁺ + H + 2 e⁻, at 8.78 eV. It's the lowest in the other methods too.", "In ωB97M-V the lowest dissociative attachment here is e⁻ + CoH(chd) → CoH⁻ + chd, at 1.01 eV. It's the lowest in the other methods too."]}, "structures": [{"species": "CoH(chd)", "spin": "triplet", "⟨S²⟩_in_ωB97M-V": 2.1, "spins_relaxed": ["singlet", "triplet"], "in_ωB97X-D3(BJ)": {"parts": [{"part": "Co", "count": 1, "Hirshfeld_charge_e": 0.13, "Hirshfeld_spin": 2.11}, {"part": "H", "count": 1, "distances_Å": {"Co–H": 1.573}, "Hirshfeld_charge_e": -0.19, "Hirshfeld_spin": 0.01}, {"part": "chd", "count": 1, "distances_Å": {"Co–C": [2.113, 2.114, 2.157, 2.157]}, "Hirshfeld_charge_e": 0.06, "Hirshfeld_spin": -0.11}], "angles_degrees": {"H–Co–chd": [153]}, "zero_point_energy_eV": 3.558, "atoms_Å": "Co 0.000 0.000 0.000; H -0.597 -1.399 -0.401; C 1.669 0.660 -2.087; C 2.560 -0.025 -1.014; C 2.104 0.226 0.416; C 1.409 1.380 0.760; C 0.581 2.018 -0.238; C 0.510 1.456 -1.507; H 2.282 1.353 -2.690; H 1.274 -0.087 -2.792; H 2.607 -1.110 -1.189; H 3.597 0.343 -1.103; H 2.614 -0.339 1.201; H 1.323 1.687 1.807; H -0.120 2.801 0.065; H -0.222 1.848 -2.219"}}, {"species": "CoH(chd)⁺", "spin": "doublet", "⟨S²⟩_in_ωB97M-V": 1.17, "spins_relaxed": ["doublet", "quartet", "sextet"], "electronic_energies_of_other_low_spins_over_this_one_eV": {"quartet": {"ωB97M-V": 0.33, "PBE0-D3(BJ)": 0.22, "r²SCAN-D4": 0.37, "B2GP-PLYP-D3(BJ)": 0.18}}, "starts_relaxed": {"by the learned potential": 44, "by DFT": 7}, "in_ωB97X-D3(BJ)": {"parts": [{"part": "Co", "count": 1, "Hirshfeld_charge_e": 0.48, "Hirshfeld_spin": 1.52}, {"part": "H", "count": 1, "distances_Å": {"Co–H": 2.035}, "Hirshfeld_charge_e": 0.07, "Hirshfeld_spin": 0.0}, {"part": "chd", "count": 1, "distances_Å": {"Co–C": [2.015, 2.034, 2.116, 2.392]}, "Hirshfeld_charge_e": 0.45, "Hirshfeld_spin": -0.51}], "angles_degrees": {"H–Co–chd": [68]}, "zero_point_energy_eV": 3.699, "atoms_Å": "Co 0.000 0.000 0.000; H 1.475 -1.371 0.291; C 2.106 0.154 -1.912; C 3.047 -0.375 -0.826; C 2.272 -0.577 0.480; C 1.630 0.713 0.947; C 1.203 1.639 -0.027; C 1.123 1.166 -1.362; H 2.673 0.633 -2.729; H 1.556 -0.674 -2.397; H 3.521 -1.314 -1.145; H 3.854 0.351 -0.637; H 2.870 -1.031 1.282; H 1.626 0.976 2.009; H 0.771 2.601 0.268; H 0.560 1.763 -2.089"}}, {"species": "CoH(chd)⁻", "spin": "quartet", "⟨S²⟩_in_ωB97M-V": 3.77, "spins_relaxed": ["doublet", "quartet"], "electronic_energies_of_other_low_spins_over_this_one_eV": {"doublet": {"ωB97M-V": 0.11, "PBE0-D3(BJ)": 0.14, "r²SCAN-D4": -0.15, "B2GP-PLYP-D3(BJ)": -0.34, "note": "This is a mixture of spins (⟨S²⟩ is 1.00 in ωB97M-V), so the pure doublet's gap may differ much."}}, "starts_relaxed": {"by the learned potential": 40, "by DFT": 4}, "in_ωB97X-D3(BJ)": {"parts": [{"part": "Co", "count": 1, "Hirshfeld_charge_e": 0.01, "Hirshfeld_spin": 2.51}, {"part": "H", "count": 1, "distances_Å": {"Co–H": 1.656}, "Hirshfeld_charge_e": -0.26, "Hirshfeld_spin": 0.02}, {"part": "chd", "count": 1, "distances_Å": {"Co–C": [2.143, 2.147, 2.148, 2.15]}, "Hirshfeld_charge_e": -0.75, "Hirshfeld_spin": 0.47}], "angles_degrees": {"H–Co–chd": [178]}, "zero_point_energy_eV": 3.43, "atoms_Å": "Co 0.000 0.000 0.000; H 1.472 0.742 -0.152; C -2.377 -0.480 -1.704; C -1.685 -1.863 -1.575; C -0.824 -1.953 -0.317; C -1.363 -1.395 0.901; C -1.997 -0.141 0.786; C -2.032 0.439 -0.535; H -2.085 0.006 -2.652; H -3.478 -0.633 -1.769; H -1.059 -2.062 -2.464; H -2.466 -2.657 -1.571; H -0.253 -2.886 -0.216; H -1.153 -1.831 1.886; H -2.293 0.424 1.679; H -2.441 1.457 -0.612"}}], "notes_on_the_results": {"doubts": ["ωB97M-V is 0.79 eV from CCSD(T) for e⁻ + CoH(chd) → CoH + chd⁺ + 2 e⁻ (and over 0.35 eV for 2 more thresholds), so the main value is unsure.", "CCSD(T) is unsure, since its triples move it by 0.63 eV for e⁻ + CoH(chd) → CoH⁺ + chd + 2 e⁻.", "In the reference determinant of CCSD(T), CoH(chd) is a mixture of spins (⟨S²⟩ is 2.37, against 2.00 for a pure triplet), which makes CCSD(T) and B2GP-PLYP-D3(BJ) less sure.", "In ωB97M-V, CoH(chd)⁺ is a mixture of spins (⟨S²⟩ is 1.17, against 0.75 for a pure doublet), and no energy is corrected for that.", "The methods disagree on the spin of CoH(chd)⁻: the doublet is lower in r²SCAN-D4 and B2GP-PLYP-D3(BJ), by up to 0.34 eV. The relaxed CoH(chd)⁻ is taken as the quartet in every method.", "The methods disagree on the spin of Co(chd): the doublet is lower in B2GP-PLYP-D3(BJ), by up to 0.10 eV. The relaxed Co(chd) is taken as the quartet in every method.", "In the reference determinant of B2GP-PLYP-D3(BJ), Co(chd) is a mixture of spins (⟨S²⟩ is 4.14, against 3.75 for a pure quartet), which makes B2GP-PLYP-D3(BJ) less sure.", "The methods disagree on the spin of Co(chd)⁻: the triplet is lower in ωB97M-V, by up to 0.06 eV. The relaxed Co(chd)⁻ is taken as the quintet in every method.", "In the reference determinant of CCSD(T), CoH is a mixture of spins (⟨S²⟩ is 2.36, against 2.00 for a pure triplet), which makes CCSD(T) and B2GP-PLYP-D3(BJ) less sure.", "In B2GP-PLYP-D3(BJ), CoH slid away from the electronic state that it started in.", "The methods disagree on the spin of CoH⁻: the doublet is lower in B2GP-PLYP-D3(BJ), by up to 0.23 eV. The relaxed CoH⁻ is taken as the quartet in every method.", "In ωB97M-V, CoH(chd)⁻ at the neutral's structure is a mixture of spins (⟨S²⟩ is 1.16, against 0.75 for a pure doublet), and no energy is corrected for that.", "In B2GP-PLYP-D3(BJ), CoH(chd)⁻ at the neutral's structure slid away from the electronic state that it started in.", "In ωB97M-V, CoH(chd) at the anion's structure is a mixture of spins (⟨S²⟩ is 2.31, against 2.00 for a pure triplet), and no energy is corrected for that."]}, "run_times": ["ωB97X-D3(BJ) relaxations of a neutral species, with its vibrations, and its single points in four functionals and with spin–orbit coupling, and its ions at that structure, its Hartree–Fock orbitals and its dipole in small fields, in PySCF, 2 runs (15 to 16 atoms): 1,432 to 2,233 s each on 8 vCPUs (Intel Xeon).", "CCSD(T) in a quadruple-zeta basis, in PySCF, 12 runs (15 to 16 atoms): 2,421 to 16,905 s each on 32 vCPUs (AMD EPYC, Intel Xeon).", "search over the ions' shapes, conformers and spins, with the learned potential OrbMol-v2, 3 runs (14 to 16 atoms): 49 to 134 s each on 4 vCPUs (AMD EPYC).", "ωB97X-D3(BJ) relaxations of a cation, with its vibrations, and its single points in four functionals and with spin–orbit coupling, in PySCF, 2 runs (15 to 16 atoms): 1,027 to 1,799 s each on 8 vCPUs (Intel Xeon).", "ωB97X-D3(BJ) relaxations of an anion, with its vibrations, and its single points in four functionals and with spin–orbit coupling, in PySCF, 2 runs (15 to 16 atoms): 1,718 to 1,901 s each on 8 vCPUs (Intel Xeon).", "ωB97X-D3(BJ) relaxations of a neutral species, with its vibrations, and its single points in four functionals and with spin–orbit coupling, and its ions at that structure, its Hartree–Fock orbitals and its dipole in small fields, in PySCF, 3 runs (1 to 14 atoms): 6 to 356 s each on 4 vCPUs (AMD EPYC).", "CCSD(T) in a quadruple-zeta basis, in PySCF, 6 runs (1 to 2 atoms): 4 to 41 s each on 4 vCPUs (AMD EPYC).", "ωB97X-D3(BJ) relaxations of a cation, with its vibrations, and its single points in four functionals and with spin–orbit coupling, in PySCF, 3 runs (1 to 14 atoms): 4 to 268 s each on 4 vCPUs (AMD EPYC).", "ωB97X-D3(BJ) relaxations of an anion, with its vibrations, and its single points in four functionals and with spin–orbit coupling, in PySCF, 2 runs (1 to 2 atoms): 4 to 104 s each on 4 vCPUs (AMD EPYC).", "search over shapes, conformers and spins, with the learned potential OrbMol-v2 (2 atoms): 11 s on 4 vCPUs (AMD EPYC).", "CCSD(T) in a quadruple-zeta basis, in PySCF, 3 runs (14 atoms): 277 to 744 s each on 8 vCPUs (AMD EPYC, Intel Xeon).", "ωB97X-D3(BJ) relaxations of an anion, in PySCF (14 atoms): 157 s on 4 vCPUs (AMD EPYC)."]}